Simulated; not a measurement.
{"formula": "RbK2GdCr2O8", "space_group": "C2", "property": "magnetic ground state among collinear orders", "method": {"name": "r²SCAN+U (U = 1 eV on Cr)", "program": "dft", "known_error": "On oxides and halides with a U in our tests, it told rightly whether a magnet has a net moment or is an antiferromagnet in 158 of 184, missed measured ordered moments by 0.3 μB on average, and gave an order to 10 of 11 that really have none. Its competing phases and elements may have used any of our builds. Put on one zero, their energies agreed within 0.13 meV per atom in nine of ten, but about one magnetic run in fifty ended in another state."}, "notes": ["The moments are spins alone, and a site's is that within a sphere whose radius is about 0.4 of its atom's shortest bond.", "A label such as O3 counts that element's sites, in the structure's order.", "In our tests on oxides, the gap in r²SCAN with a U missed measured ones by 0.5 eV on average, and was about as often too wide as too narrow.", "With a U, an order of the d orbitals can distort a crystal far more than it really does."], "caution": "Some of these results are doubtful; see the notes after them.", "values": {"magnetic_order": "ferromagnetic", "kind_of_order_is_decided_in_this_method": false, "net_moment_μB_per_formula_unit": 9.0, "magnetisation_T": 0.45, "site_moments_μB": {"Gd": 6.84, "Cr": 0.76, "O3": -0.04}, "list_of_orders": [{"order": "parallel spins", "energy_meV_per_magnetic_atom": 0}, {"order": "spins opposed in all of the Cr–Cr pairs at 4.97 Å and none of the Cr–Gd pairs at 3.95 Å", "energy_meV_per_magnetic_atom": 0.4}, {"order": "spins opposed in 1/3 of the Cr–Cr pairs at 4.97 Å and none of the Cr–Gd pairs at 3.95 Å", "energy_meV_per_magnetic_atom": 2.7}, {"order": "Cr opposed to Gd (spins opposed in none of the Cr–Cr pairs at 4.97 Å and all of the Cr–Gd pairs at 3.95 Å)", "energy_meV_per_magnetic_atom": 3.2}]}, "structure": {"cell": {"a": 10.264, "b": 5.935, "c": 7.618, "beta": 90.05}, "sites": [["Rb", "2a", 0, 0, 0], ["K", "4c", 0.1674, 0.5209, 0.3192], ["Gd", "2b", 0, 0.0199, 0.5], ["Cr", "4c", 0.1663, 0.5233, 0.7639], ["O", "4c", 0.0882, 0.2904, 0.6839], ["O", "4c", 0.0885, 0.7556, 0.6732], ["O", "4c", 0.1686, 0.5582, 0.976], ["O", "4c", 0.1792, 0.0247, 0.3252]], "relaxed_in": "r²SCAN+U (U = 1 eV on Cr)", "starting_structure": "a calculated one from the Open Quantum Materials Database"}, "ground_state": {"method": "r²SCAN+U", "program": "dft", "energy_above_hull_meV_per_atom": 73}, "notes_on_the_results": {"notes": ["By their coarse meshes of k-points, the list's energies can be several meV off.", "The crystal's relaxation began in space group P-3m1 with 14 atoms in the primitive cell, and didn't keep that symmetry.", "The magnetic order is undecided, since the lowest states are too close to rank with confidence. One of them has opposed spins and no net moment, and the values are for another.", "This is the lowest state found from ten collinear starts. The list's distances and energies, per Gd or Cr atom, are from rougher runs with fewer k-points, on the structure relaxed from parallel spins. With the full k-points, and relaxed only where that promised a gain, the best other state lies 0.4 meV per Gd or Cr atom higher. In the rougher runs, an opposed order at +3.7 meV per Gd or Cr atom has a gap in r²SCAN+U that is 0.15 eV wider than parallel spins'. The list leaves out further states, from +3.1 up.", "The electrons with a U may settle in several states, and this is the lowest that a search found in this cell. The orbitals with a U have less symmetry than the starting structure, and the atoms were free to follow. A run that starts from free atoms' orbitals, with high parallel spins, ends instead in a metal. That lies 10 meV per atom above the lowest state that a search of the orbitals finds, with both on a starting guess that a learned potential had relaxed and DFT hadn't."]}}